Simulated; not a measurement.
{"formula": "BaNiC2", "space_group": "Amm2", "property": "Bader charges", "method": {"name": "r²SCAN, with Bader's analysis of the density", "program": "our DFT code", "known_error": "In our tests on over 100 crystals, our DFT code's and VASP's mean charges of an element differed by 0.01 e in the median, and by about 0.3 e at most, in perchlorates, where our DFT code's match a calculation with all the electrons."}, "notes": ["A Bader charge is not an oxidation state: in a salt it's usually smaller, and in an alloy it also counts how the atoms share the space.", "Our own script averages the atoms' charges, and gives any maximum of the density on a bond between two like atoms of a non-metal or metalloid to those atoms.", "The remaining notes are on the crystal's structure and ground state.", "In an intermetallic compound, boride, carbide or silicide of a transition metal, the gap in r²SCAN can be too wide as well as too narrow."], "caution": "The crystal's structure or ground state is in some doubt; see the notes after the results.", "values": {"mean_charges_e": {"Ba": 1.34, "Ni": 0.22, "C": -0.78}, "mean_basin_volumes_Å3": {"Ba": 24.1, "Ni": 14.3, "C": 12.3}}, "structure": {"cell": {"a": 4.395, "b": 4.628, "c": 6.192}, "sites": [["Ba", "2a", 0, 0, 0], ["Ni", "2b", 0.5, 0, 0.3761], ["C", "4e", 0.5, 0.1431, 0.6822]], "relaxed_in": "r²SCAN", "starting_structure": "a calculated one from the Alexandria database"}, "ground_state": {"method": "r²SCAN", "program": "our DFT code", "energy_above_hull_meV_per_atom": 51, "magnetic_order": "none"}, "notes_on_the_results": {"notes": ["The remaining notes are on the crystal's structure and ground state.", "Another structure of this formula, one from our own calculations in space group P4/nmm, lies 22 meV per atom below the crystal."]}, "run_times": {"this_property": ["Our DFT code, r²SCAN single point with Bader charges (4 atoms, 576 k-points): 12 s on 4 vCPUs (AMD EPYC)."]}}